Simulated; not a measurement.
{"formula": "Al2GeO5", "space_group": "Cmcm", "property": "phonon spectrum", "method": {"name": "harmonic phonons by finite displacements in r²SCAN", "program": "The DFT code for the forces and phonopy 4.13 for the interpolation, with our own scripts for the force constants and sums", "known_error": "In our tests of r²SCAN on insulators without moments, the highest optical frequency at Γ, without any longitudinal shift, was typically 1.3% from the measured one (91 crystals) and the entropy at 298 K 1.2% (62), with nine in ten within about 6 and 4%, but one soft polar mode was 30% too low."}, "notes": ["The force constants are from frozen waves at 6 distinct wavevectors, on a superlattice that is at least 7 Å across.", "The LO–TO splitting is from Born charges and ε∞ found by perturbation theory with r²SCAN.", "The optical frequencies at Γ are without the shift of the longitudinal modes.", "On a superlattice under 10 Å across the displacements may be off by 5% or more, since it has few of the long waves on which they rest.", "The sums over the modes are given whether or not the crystal survives to each temperature, and leave out anharmonicity and thermal expansion.", "An instability between the calculated wavevectors could be missed, as could a weak one to a uniform strain.", "The Debye temperature is that of a Debye spectrum with the same mean frequency, and can lie far from the usual one, which rests on the sound waves.", "The dispersion's lines are in the reciprocal axes of the conventional cell, and run from Γ up to the wave that doubles the primitive cell. A point with * is interpolated, which is least sure for the lowest branches, and can make a real mode imaginary. At ζ = 0 the longitudinal modes have their shift for that direction. On a superlattice under 10 Å across, a low mode with * can be off by half or more, as one was in our test of HfVGe.", "Wavevectors q are in the reciprocal axes of the conventional cell. After ≡ comes the shortest equivalent one.", "The remaining notes are on the crystal's structure and ground state.", "The gap in r²SCAN is typically 20 to 30% too narrow, by our tests."], "caution": "The crystal's structure or ground state is in some doubt; see the notes after the results.", "structure": {"cell": {"a": 3.58, "b": 9.339, "c": 9.429}, "sites": [["Al", "8f", 0, 0.1371, 0.0617], ["Ge", "4c", 0, 0.8165, 0.25], ["O", "4c", 0, 0.2464, 0.25], ["O", "8f", 0, 0.0497, 0.6145], ["O", "8f", 0, 0.3121, 0.5782]], "relaxed_in": "r²SCAN", "starting_structure": "a calculated one from the Alexandria database"}, "values": {"has_imaginary_modes": false, "highest_frequency_cm-1": 952, "optical_frequencies_at_gamma_cm-1": [163, 163, 166, 204, 217, 225, 226, 252, 257, 266, 271, 306, 321, 336, 345, 347, 353, 388, 404, 409, 415, 429, 453, 467, 490, 516, 524, 530, 560, 575, 578, 584, 592, 611, 633, 678, 699, 733, 763, 770, 780, 808, 869, 916, 922], "highest_longitudinal_frequency_at_gamma_cm-1": 952, "frequencies_at_zone_boundary_cm-1": {"q = (0, 0, 1/2)": [78, 78, 102, 102, 161, 161, 223, 223, 227, 227, 259, 259, 292, 292, 315, 315, 340, 340, 351, 351, 414, 414, 421, 421, 438, 438, 495, 495, 512, 512, 539, 539, 587, 587, 600, 600, 654, 654, 724, 724, 725, 725, 797, 797, 869, 869, 919, 919], "q = (1/2, 1/2, 0)": [99, 126, 152, 171, 185, 198, 229, 236, 252, 260, 277, 280, 286, 301, 316, 334, 376, 377, 379, 382, 382, 405, 416, 432, 436, 447, 498, 503, 507, 514, 538, 563, 580, 585, 585, 602, 657, 660, 721, 730, 733, 754, 761, 784, 795, 861, 895, 920], "q = (1/2, 1/2, 1/2)": [112, 112, 161, 161, 187, 187, 236, 236, 270, 270, 283, 283, 306, 306, 335, 335, 344, 344, 370, 370, 393, 393, 432, 432, 442, 442, 472, 472, 540, 540, 565, 565, 578, 578, 588, 588, 658, 658, 726, 726, 739, 739, 768, 768, 831, 831, 911, 911], "q = (1, 0, 0) ≡ (0, 1, 0)": [116, 134, 145, 179, 195, 207, 227, 228, 249, 250, 255, 260, 267, 275, 280, 312, 314, 336, 336, 371, 386, 388, 390, 390, 398, 442, 463, 492, 505, 528, 546, 559, 587, 588, 610, 614, 667, 669, 698, 717, 729, 764, 770, 808, 809, 900, 925, 943], "q = (1, 0, 1/2) ≡ (0, 1, 1/2)": [146, 146, 154, 154, 204, 204, 230, 230, 252, 252, 252, 252, 271, 271, 291, 291, 333, 333, 350, 350, 388, 388, 389, 389, 436, 436, 466, 466, 502, 502, 572, 572, 595, 595, 598, 598, 681, 681, 706, 706, 724, 724, 798, 798, 852, 852, 938, 938]}, "dispersion_cm-1": {"(ζ, 0, 0)": {"ζ = 0": [0, 0, 0, 163, 163, 166, 204, 217, 225, 226, 257, 266, 269, 271, 306, 321, 336, 345, 353, 369, 388, 404, 409, 415, 429, 453, 467, 490, 516, 524, 530, 560, 575, 578, 584, 611, 633, 678, 699, 733, 755, 763, 780, 808, 869, 874, 916, 922], "ζ = 1/2*": [115, 133, 149, 176, 186, 212, 212, 242, 243, 249, 254, 283, 283, 299, 325, 340, 362, 371, 372, 382, 402, 404, 417, 442, 455, 464, 495, 497, 506, 513, 531, 542, 569, 575, 605, 618, 656, 659, 721, 727, 732, 755, 760, 788, 794, 857, 895, 920], "ζ = 1": [116, 134, 145, 179, 195, 207, 227, 228, 249, 250, 255, 260, 267, 275, 280, 312, 314, 336, 336, 371, 386, 388, 390, 390, 398, 442, 463, 492, 505, 528, 546, 559, 587, 588, 610, 614, 667, 669, 698, 717, 729, 764, 770, 808, 809, 900, 925, 943]}, "(0, ζ, 0)": {"ζ = 0": [0, 0, 0, 163, 163, 166, 204, 217, 225, 226, 252, 257, 266, 271, 306, 323, 336, 345, 347, 353, 388, 404, 409, 423, 429, 453, 490, 516, 524, 530, 549, 560, 575, 578, 592, 611, 633, 655, 678, 699, 763, 770, 780, 797, 808, 916, 922, 952], "ζ = 1/2*": [75, 78, 161, 170, 186, 189, 207, 213, 230, 242, 251, 269, 277, 278, 282, 294, 299, 345, 367, 376, 379, 385, 388, 402, 431, 462, 474, 491, 501, 530, 543, 571, 572, 590, 604, 611, 653, 669, 695, 699, 761, 764, 770, 794, 809, 908, 927, 946], "ζ = 1": [116, 134, 145, 179, 195, 207, 227, 228, 249, 250, 255, 260, 267, 275, 280, 312, 314, 336, 336, 371, 386, 388, 390, 390, 398, 442, 463, 492, 505, 528, 546, 559, 587, 588, 610, 614, 667, 669, 698, 717, 729, 764, 770, 808, 809, 900, 925, 943]}, "(0, 0, ζ)": {"ζ = 0": [0, 0, 0, 163, 165, 166, 204, 225, 226, 252, 257, 266, 271, 306, 321, 330, 336, 345, 347, 353, 388, 409, 415, 424, 453, 459, 467, 490, 516, 524, 530, 560, 577, 584, 592, 611, 633, 678, 699, 713, 733, 763, 770, 808, 869, 869, 916, 922], "ζ = 1/4*": [39, 53, 78, 129, 142, 202, 213, 218, 226, 229, 253, 267, 290, 299, 311, 326, 336, 344, 347, 353, 400, 411, 419, 422, 443, 455, 474, 499, 515, 520, 527, 553, 581, 587, 594, 607, 638, 670, 707, 717, 731, 746, 784, 805, 869, 869, 917, 921], "ζ = 1/2": [78, 78, 102, 102, 161, 161, 223, 223, 227, 227, 259, 259, 292, 292, 315, 315, 340, 340, 351, 351, 414, 414, 421, 421, 438, 438, 495, 495, 512, 512, 539, 539, 587, 587, 600, 600, 654, 654, 724, 724, 725, 725, 797, 797, 869, 869, 919, 919]}}, "density_of_states": {"bin_width_cm-1": 50, "percent_of_modes": [0, 1, 5, 5, 8, 10, 7, 9, 8, 7, 6, 7, 3, 4, 6, 5, 3, 2, 4]}, "mean_frequency_cm-1": 465, "mean_frequency_by_element_cm-1": {"Al": 424, "Ge": 290, "O": 517}, "debye_temperature_of_the_mean_frequency_K": 893, "widest_gap_cm-1": 0, "zero_point_energy_meV_per_atom": 86.5, "vibrational_free_energy_meV_per_atom": {"50 K": 86, "100 K": 86, "200 K": 81, "298 K": 70, "600 K": 6, "1000 K": -133}, "vibrational_entropy_J_per_K_mol_atoms": {"50 K": 0.4, "100 K": 2.1, "200 K": 7.6, "298 K": 13.3, "600 K": 27.1, "1000 K": 38.9}, "isochoric_heat_capacity_J_per_K_mol_atoms": {"50 K": 1.1, "100 K": 4.6, "200 K": 11.9, "298 K": 16.6, "600 K": 22.1, "1000 K": 23.8}, "isochoric_specific_heat_at_298_K_J_per_g_K": 0.642, "mean_on_site_force_constant_N_per_m": {"Al": 333, "Ge": 477, "O": 302}, "rms_displacement_along_one_axis_at_298_K_Å": {"Al": 0.061, "Ge": 0.055, "O": 0.072}, "rms_displacement_along_one_axis_at_0_K_Å": {"Al": 0.043, "Ge": 0.033, "O": 0.052}, "rms_displacement_by_axis_at_298_K_Å": {"Al": {"a": 0.057, "b": 0.062, "c": 0.065}, "Ge": {"a": 0.055, "b": 0.057, "c": 0.053}, "O": {"a": 0.077, "b": 0.066, "c": 0.073}}}, "ground_state": {"method": "r²SCAN", "program": "dft", "energy_above_hull_meV_per_atom": 58, "magnetic_order": "none"}, "notes_on_the_results": {"notes": ["The zone's boundary is listed only where a wave doubles the cell. The softest mode there has 38% of its kinetic energy on Ge, 37% on O and 25% on Al, and moves the atoms mostly along b.", "The spectrum has no gap wider than 6 cm⁻¹.", "The remaining notes are on the crystal's structure and ground state.", "The crystal lies 58 meV per atom above another structure of this formula, one built by analogy with a form of Al₂SiO₅, in space group P-1."]}, "run_times": {"this_property": ["r²SCAN single point, 17 runs (16 atoms, 64 k-points): 10 to 22 s each on 4 vCPUs (AMD EPYC), summing to 3.9 min.", "r²SCAN single point, 49 runs (32 atoms, 32 k-points): 5 to 11 s each on 16 vCPUs (AMD EPYC), summing to 7.1 min.", "r²SCAN DFPT permittivity and Born charges with their ground state (16 atoms, 80 k-points, further k-points of its own for the field's response): 10 s on 16 vCPUs (AMD EPYC).", "phonopy, phonon spectrum and thermal properties from given force constants (16 atoms): 6 s on 4 vCPUs (AMD EPYC).", "phonopy, phonon density of states from given force constants (16 atoms): 4 s on 4 vCPUs (AMD EPYC).", "phonopy, phonon dispersion from given force constants (16 atoms): 2 s on 4 vCPUs (AMD EPYC).", "Together these used 2.2 vCPU-hours."]}}